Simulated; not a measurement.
{"series": "IrF*, on the clean faces of conductors", "what_changes": "the face", "about": "These values are gathered from the members' own records, and the series may have further members that aren't given here. A pair of members is compared in the methods that have both. The methods disagree on it if two put it in opposite orders, each by more than any stated margin, and it's otherwise too close to tell if one is within that margin. Signs are counted likewise. A percentage is null where the mean size is within the margin. Agreement between methods doesn't show that they're right.", "quantities": [{"quantity": "the energy of Ir(solid) + HF(g) → IrF* + 0.5 H2(g), in eV", "methods_and_checks": ["Plane-wave PAW DFT. rev-vdW-DF2 made the structures and vibrations, from starts that learned potentials proposed, and r²SCAN+rVV10, optB88-vdW and RPBE are single points on those structures. optB88-vdW is close kin to rev-vdW-DF2, so their agreement shows little, and RPBE has no dispersion, so it binds large fragments too weakly. A star marks what is adsorbed. Each fragment is alone in its cell on a clean face, where a film that grows is crowded and rough. Energies are electronic, with no zero-point energy unless they say so. Against 9 binding energies of H, O and small molecules on Ru, Rh and Ir, derived from measurements, the mean absolute error was 0.33 eV (29% of the mean size) in rev-vdW-DF2, 0.49 (43%) in r²SCAN+rVV10, 0.33 (29%) in optB88-vdW and 0.29 (25%) in RPBE. In rev-vdW-DF2, all of them were too strong. RPBE's error is mostly that of NH₃ and two alkanes, which it binds too weakly or not at all. In rev-vdW-DF2, 7 differences between them of over 0.2 eV (0.61 on average) were 25% off, and 100% had the right sign. So rev-vdW-DF2 missed our pass mark (0.2 eV and 25%, with differences under 50% off and 85% right in sign). Trends between faces are barely tested. No measured case had a halogen, a precursor or a large ligand, or was on Mo or a compound. In all 26 whole reactions that were checked against tabulated enthalpies (of metal halides, carbonyls and RuO₄), all four methods put the way from the gaseous precursor to the film too far uphill, by a mean 1.6 to 1.9 eV a molecule (47% to 57% of the mean size). Their spread doesn't show this error, and how it's shared among the steps is unknown."], "members": [{"member": "Ir(100)", "rev-vdW-DF2": -0.18, "r²SCAN+rVV10": -0.25, "optB88-vdW": -0.3, "RPBE": -0.2}, {"member": "Ir(111)", "rev-vdW-DF2": 0.7, "r²SCAN+rVV10": 0.65, "optB88-vdW": 0.57, "RPBE": 0.7}, {"member": "Ir(211)", "rev-vdW-DF2": -0.24, "r²SCAN+rVV10": -0.35, "optB88-vdW": -0.31, "RPBE": -0.16}, {"member": "IrAl(110)", "rev-vdW-DF2": 0.88, "r²SCAN+rVV10": 0.87, "optB88-vdW": 0.7, "RPBE": 0.85}, {"member": "IrSi(011)", "rev-vdW-DF2": 0.63, "r²SCAN+rVV10": 0.68, "optB88-vdW": 0.46, "RPBE": 0.65}], "agreement": {"margin": 0.05, "all methods but RPBE": {"on_each_member's_sign": {"agree": 5, "disagree": 0}, "on_each_pair's_order": {"agree": 8, "disagree": 0, "too_close_to_tell": 2}}, "all methods": {"on_each_member's_sign": {"agree": 5, "disagree": 0}, "on_each_pair's_order": {"agree": 8, "disagree": 0, "too_close_to_tell": 2}}, "r²SCAN+rVV10 against rev-vdW-DF2": {"on_each_member's_sign": {"agree": 5, "disagree": 0}, "on_each_pair's_order": {"agree": 9, "disagree": 0, "too_close_to_tell": 1}, "mean_difference": -0.038, "mean_absolute_difference_as_percent_of_the_mean_size": 11.0, "mean_absolute_difference_in_changes_between_members_as_percent_of_their_mean_size": 12.2}, "optB88-vdW against rev-vdW-DF2": {"on_each_member's_sign": {"agree": 5, "disagree": 0}, "on_each_pair's_order": {"agree": 9, "disagree": 0, "too_close_to_tell": 1}, "mean_difference": -0.134, "mean_absolute_difference_as_percent_of_the_mean_size": 25.5, "mean_absolute_difference_in_changes_between_members_as_percent_of_their_mean_size": 8.7}, "RPBE against rev-vdW-DF2": {"on_each_member's_sign": {"agree": 5, "disagree": 0}, "on_each_pair's_order": {"agree": 8, "disagree": 0, "too_close_to_tell": 2}, "mean_difference": 0.01, "mean_absolute_difference_as_percent_of_the_mean_size": 5.7, "mean_absolute_difference_in_changes_between_members_as_percent_of_their_mean_size": 8.3}}}]}